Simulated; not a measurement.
{"formula": "Sr2Pt2Ge", "space_group": "Fdd2", "property": "surface energy and work function", "of": {"face": "(1 1 1)", "terminations": ["Sr, with Ge at 0.80 Å beneath it as cut", "SrPt, with Sr at 0.41 Å beneath it as cut"]}, "method": {"name": "r²SCAN on a slab", "program": "dft", "known_error": "In our r²SCAN tests, work functions were 0.2 eV too low on average and up to 0.7 (37 faces of 16 crystals), and five elements' mean surface energies within 21% of measurement; compounds' are untested."}, "notes": ["The surface stress is rough: in our test on one face of a metal, it went from 0.8 to 1.9 N/m with the mesh and the thickness.", "The cut breaks 14.3 Sr–Pt (3.12 to 3.25 Å), 12.3 Sr–Sr (3.68 to 3.84 Å), 10.2 Sr–Ge (3.30 to 3.65 Å), 2.0 Pt–Ge (2.54 Å) and 2.0 Pt–Pt (2.92 Å) bonds per nm², besides 4.1 Sr–Ge (3.75 Å) contacts, for the two new faces together.", "The slab's two sides differ, so its energy and stress are their means, and any pair of numbers is in the order of the terminations.", "The slab is bare and stoichiometric. A learned potential (PET-OMat) chose its cut and starting positions, from which r²SCAN relaxed it, with its middle held. A reconstruction may have been missed, and no other thickness was tried.", "The values leave out spin–orbit coupling."], "values": {"mean_surface_energy_J_per_m2": 0.78, "work_function_eV": [2.12, 2.69], "mean_tensile_surface_stress_averaged_over_directions_N_per_m": 1.5, "outer_atoms_move_out_from_slab_middle_A": [{"Sr": -0.1}, {"Sr": -0.03, "Pt": -0.27}]}, "structure": {"cell": {"a": 10.074, "b": 15.968, "c": 5.889}, "sites": [["Sr", "16b", 0.0831, 0.203, 0], ["Pt", "16b", 0.0913, 0.1269, 0.4989], ["Ge", "8a", 0, 0, 0.2857]], "relaxed_in": "r²SCAN", "starting_structure": "a guess, made by putting other elements into another crystal's structure, and relaxing or resizing it with learned potentials", "slab": {"atoms": 30, "thickness_A": 14.5, "surface_cell": {"a": 5.83, "b": 8.51, "gamma": 100.1}}}, "ground_state": {"method": "r²SCAN", "program": "dft", "energy_above_hull_meV_per_atom": 18, "magnetic_order": "none"}, "notes_on_the_results": {"notes": ["Another cut of this face gives 0.85 J/m², as the mean of its two sides."]}, "run_times": {"this_property": ["The learned potential PET-OMat, first guess at the structure, which DFT may not use (10 atoms): 10 s on 4 vCPUs (AMD EPYC).", "The learned potential PET-OMat, screening and relaxations of candidate slabs, 3 runs (at most 112 atoms): from 51 s (1 face) to 3.1 min (13 faces) on 16 vCPUs, summing to 4.9 min.", "r²SCAN relaxation in a fixed cell, 7 runs (cell with vacuum): from 50 s (20 atoms, 49 k-points, 6 steps) to 4.4 min (60 atoms, 20 k-points, 6 steps) on 16 vCPUs, summing to 17 min.", "r²SCAN single point, 14 runs: from 36 s (10 atoms, 900 k-points) to 7.5 min (60 atoms, 30 k-points, cell with vacuum) on 16 vCPUs, summing to 37 min.", "Together these used 16 vCPU-hours.", "These runs were for 7 cuts of its faces together."]}}